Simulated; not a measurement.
{"formula": "(H3O)AsF6", "space_group": "P-1", "property": "Bader charges", "method": {"name": "r²SCAN+rVV10, with Bader's analysis of the density", "program": "our DFT code", "known_error": "In our tests on over 100 crystals, our DFT code's and VASP's mean charges of an element differed by 0.01 e in the median, and by about 0.3 e at most, in perchlorates, where our DFT code's match a calculation with all the electrons."}, "notes": ["A Bader charge is not an oxidation state: in a salt it's usually smaller, and in an alloy it also counts how the atoms share the space.", "Our own script averages the atoms' charges, and gives any maximum of the density on a bond between two like atoms of a non-metal or metalloid to those atoms.", "The remaining notes are on the crystal's structure and ground state.", "In a crystal of molecules, the gap in r²SCAN+rVV10 was typically 35 to 45% narrower than by G₀W₀ in our tests."], "caution": "The crystal's structure or ground state is in some doubt; see the notes after the results.", "structure": {"cell": {"a": 4.703, "b": 6.322, "c": 7.305, "alpha": 88.12, "beta": 86.61, "gamma": 78.57}, "sites": [["H", "2i", 0.0688, 0.1345, 0.1751], ["H", "2i", 0.1206, 0.3673, 0.2396], ["H", "2i", 0.0823, 0.7657, 0.6303], ["As", "2i", 0.4786, 0.7608, 0.2575], ["O", "2i", 0.0179, 0.7322, 0.7578], ["F", "2i", 0.2446, 0.8984, 0.0941], ["F", "2i", 0.1823, 0.8217, 0.4191], ["F", "2i", 0.3051, 0.3704, 0.5746], ["F", "2i", 0.2439, 0.2997, 0.9075], ["F", "2i", 0.365, 0.5221, 0.2103], ["F", "2i", 0.4253, 0.9967, 0.6988]], "relaxed_in": "r²SCAN+rVV10", "starting_structure": "a calculated one from the Materials Project"}, "values": {"mean_charges_e": {"H": 0.7, "As": 3.27, "O": -1.21, "F": -0.69}, "mean_basin_volumes_Å3": {"H": 1.3, "As": 5.0, "O": 15.3, "F": 13.7}}, "ground_state": {"method": "r²SCAN+rVV10", "program": "our DFT code", "energy_above_hull_meV_per_atom": 0, "magnetic_order": "none"}, "notes_on_the_results": {"notes": ["The remaining notes are on the crystal's structure and ground state.", "The crystal's relaxation moved far from the starting structure."]}, "run_times": {"this_property": ["Our DFT code, r²SCAN+rVV10 single point with Bader charges (22 atoms, 192 k-points): 22 s on 16 vCPUs (AMD EPYC)."]}}